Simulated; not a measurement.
{"formula": "BeP2N4", "space_group": "R-3", "property": "effective masses", "method": {"name": "r²SCAN without spin–orbit coupling or phonons, as the bare bands' conductivity masses, averaged over each edge's carriers at 300 K", "program": "The DFT code and BoltzTraP2 26.3.1", "known_error": "In our tests against HSE06 with spin–orbit coupling, r²SCAN's mean masses were 8% off for the electrons of 12 semiconductors and 13% off for the holes of nine, which were mostly too light."}, "notes": ["A carrier's mass is the harmonic mean over directions.", "The distance to the next band is the least at one k-point, among the states within 0.1 eV of the edge.", "Coordinates of k are in the reciprocal axes of the conventional cell.", "The remaining notes are on the crystal's structure and ground state.", "The gap in r²SCAN is typically 20 to 30% too narrow, by our tests."], "structure": {"cell": {"a": 12.703, "c": 8.348}, "sites": [["Be", "18f", 0.018, 0.2116, 0.2498], ["P", "18f", 0.0133, 0.2094, 0.9172], ["P", "18f", 0.0184, 0.2127, 0.5828], ["N", "18f", 0.0009, 0.6631, 0.7507], ["N", "18f", 0.0803, 0.2042, 0.7515], ["N", "18f", 0.0893, 0.2114, 0.0748], ["N", "18f", 0.0943, 0.2125, 0.4253]], "relaxed_in": "r²SCAN", "starting_structure": "a calculated one from the Materials Project"}, "values": {"electron_mass_mₑ": 0.95, "electron_masses_by_direction_mₑ": {"in the ab plane": 2.0, "along c": 0.46}, "electron_density_of_states_mass_mₑ": 1.1, "effective_density_of_conduction_states_at_300_K_per_cm3": 3e+19, "conduction_bottom_at": "Γ", "distance_to_the_next_conduction_band_eV": 0.28, "hole_mass_mₑ": 1.1, "hole_masses_by_direction_mₑ": {"in the ab plane": 0.93, "along c": 1.9}, "hole_density_of_states_mass_mₑ": 1.8, "effective_density_of_valence_states_at_300_K_per_cm3": 6e+19, "valence_top_at": "near k = (0, 0, 0.58)", "distance_to_the_next_valence_band_eV": 0.33}, "ground_state": {"method": "r²SCAN", "program": "dft", "energy_above_hull_meV_per_atom": 0, "magnetic_order": "none"}, "run_times": {"this_property": ["r²SCAN single point with band energies, 5 runs (42 atoms, 3×3×3 k-mesh): from 10 s (bands at 30 k-points) to 41 s (bands at 320 k-points) on 16 vCPUs (AMD EPYC), summing to 2.6 min.", "r²SCAN single point with band energies (42 atoms, 3×3×3 k-mesh, bands at 1 k-point): 11 s on 4 vCPUs (AMD EPYC).", "BoltzTraP2, band interpolation and Boltzmann transport (42 atoms, 6 bands, 464 irreducible k-points): 6 s on 4 vCPUs (Intel Xeon).", "Together these used 43 vCPU-minutes."]}}